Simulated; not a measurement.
{"formula": "MnGa2Se4", "space_group": "I-42m", "property": "altermagnetism and spin splitting", "method": {"name": "r²SCAN", "program": "dft", "known_error": "Its classing of a given order agreed with a second analysis for all 137 antiferromagnets in our tests, so it is as sure as the calculated order and structure."}, "notes": ["These values belong to the calculated collinear order, which may well not be the real one, and another order would have others.", "The remaining notes are on the crystal's structure and ground state.", "A real form can lie above another if it is made at high pressure or temperature. DFT can also misrank two forms, as r²SCAN puts rutile above anatase, and hcp Co above bcc.", "r²SCAN can choose the wrong magnetic order, or give one to a crystal that really has none."], "caution": "The crystal's structure or ground state is in some doubt; see the notes after the results.", "values": {"is_altermagnet": false, "largest_spin_moment_within_a_sphere_μB": 4.27}, "measured": ["Measured on Mn(GaSe2)2 (I-4): ordered moment 4.8 μB (for Mn, neutron powder diffraction at 4.2 and 3 K)."], "structure": {"cell": {"a": 5.469, "c": 11.677}, "sites": [["Mn", "2a", 0, 0, 0], ["Ga", "4d", 0, 0.5, 0.25], ["Se", "8i", 0.232, 0.232, 0.3755]], "relaxed_in": "r²SCAN", "starting_structure": "a calculated one from the Materials Project"}, "ground_state": {"method": "r²SCAN", "program": "dft", "energy_above_hull_meV_per_atom": 12, "magnetic_order": "antiferromagnetic"}, "notes_on_the_results": {"notes": ["In the calculated order, spins are parallel out to 5.47 Å, and opposed in all of the Mn–Mn pairs at 7.00 Å and in none at 7.73 Å. The real crystal's pattern can be another.", "It isn't an altermagnet, since a translation takes one spin's atoms to the other's, which makes the two spins' bands the same at every k-point. None of the orders that were searched is one.", "The remaining notes are on the crystal's structure and ground state.", "The crystal lies 12 meV per atom above another structure of this formula, a measured one (COD 7222755) in space group I-4.", "Without a U, the gap in r²SCAN of a compound with moments on an open d shell can be several times too narrow."]}}